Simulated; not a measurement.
{"formula": "CaBi2PdO6", "space_group": "R3", "property": "surface energy and band edges", "of": {"face": "(0 0 0 1)", "terminations": ["Bi, with 3 O at 0.76 Å and Pd at 1.78 Å beneath it as cut", "Ca, with 3 O at 0.94 Å beneath it as cut"]}, "method": {"name": "r²SCAN on a slab", "program": "dft"}, "notes": ["The cut breaks 10.3 Bi–O (2.35 Å) and 10.3 Ca–O (2.36 Å) bonds per nm², for the two new faces together.", "The slab's two sides differ, so its energy and stress are their means, and any pair of numbers is in the order of the terminations.", "The slab is bare and stoichiometric. A learned potential (PET-OMat) chose its cut.", "The values leave out spin–orbit coupling.", "The remaining notes are on the crystal's structure and ground state.", "In our tests on compounds of Rh, Ir, Pd, Pt or Au with oxygen or a halogen, the gap in r²SCAN was typically 30 to 50% narrower than HSE06's, which may itself be too wide."], "caution": "Some of these results are doubtful; see the notes after them.", "values": {"mean_surface_energy_J_per_m2": null, "ionisation_energy_eV": null, "electron_affinity_eV": null}, "structure": {"cell": {"a": 5.8, "c": 14.47}, "sites": [["Ca", "3a", 0, 0, 0], ["Bi", "3a", 0, 0, 0.2189], ["Bi", "3a", 0, 0, 0.7254], ["Pd", "3a", 0, 0, 0.5151], ["O", "9b", 0.0062, 0.4121, 0.7779], ["O", "9b", 0.0457, 0.7636, 0.602]], "relaxed_in": "r²SCAN", "starting_structure": "a calculated one from the Alexandria database", "slab": {"atoms": 50, "thickness_A": 24.1, "surface_cell": {"a": 5.8, "b": 5.8, "gamma": 120.0}}}, "ground_state": {"method": "r²SCAN", "program": "dft", "energy_above_hull_meV_per_atom": 58, "magnetic_order": "none"}, "notes_on_the_results": {"notes": ["As cut, the slab has an electric field inside, from a polar cut or from charge that passes between its sides, and it wasn't relaxed. Another termination of this face needn't have one. Such a field tilts a slab's levels, and makes its energy depend on its thickness. So its figures are unreliable, and none is given as a value."], "on_the_method": {"known_error": "None applies, since it gives no value."}}, "run_times": {"this_property": ["The learned potential PET-OMat, first guess at the structure, which DFT may not use (10 atoms): 9 s on 4 vCPUs (AMD EPYC).", "The learned potential PET-OMat, screening and relaxations of candidate slabs, 4 runs (at most 128 atoms): from 68 s (1 face) to 6.5 min (14 faces) on 16 vCPUs, summing to 12 min.", "r²SCAN single point, 22 runs: from 12 s (20 atoms, 72 k-points) to 13 min (100 atoms, 60 k-points, cell with vacuum) on 16 vCPUs, summing to 59 min.", "r²SCAN single point, 8 runs: from 11 s (10 atoms, 108 k-points) to 38 s (10 atoms, 225 k-points) on 4 vCPUs (AMD EPYC), summing to 2.9 min.", "r²SCAN relaxation in a fixed cell, 7 runs (cell with vacuum): from 20 s (30 atoms, 9 k-points, 7 steps) to 8.9 min (100 atoms, 28 k-points, 8 steps) on 16 vCPUs, summing to 16 min.", "r²SCAN single point with band energies, 3 runs (cell with vacuum): from 91 s (50 atoms, 25 k-points, bands at 38 k-points) to 11 min (100 atoms, 60 k-points, bands at 22 k-points) on 16 vCPUs, summing to 14 min.", "r²SCAN single point with band energies, 2 runs (10 atoms, bands at 1 k-point): 8 s (4×4×4 k-mesh) and 9 s (5×5×5 k-mesh) on 4 vCPUs (AMD EPYC).", "HSE06 single point with band energies (10 atoms, 5×5×5 k-mesh, bands at 3 k-points): 27 s on 16 vCPUs (AMD EPYC).", "HSE06 single point, 2 runs (cell with vacuum): 41 s (30 atoms, 9 k-points) and 69 s (40 atoms, 6 k-points) on 16 vCPUs (AMD EPYC).", "Together these used 28 vCPU-hours.", "These runs were for 6 cuts of its faces together."]}}